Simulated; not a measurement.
{"formula": "KCaCl3", "space_group": "Pm-3m", "property": "relaxed structure and formation energy", "method": {"name": "r²SCAN+rVV10", "program": "dft", "known_error": "On compounds with a large volume per atom in our tests, it missed measured formation enthalpies by 0.06 eV per atom and volumes by 1.7% on average. Its competing phases and elements may have used any of our builds. Put on one zero, their energies agreed within 0.13 meV per atom in nine of ten, but about one magnetic run in fifty ended in another state."}, "notes": ["A learned potential took the relaxation's first steps, and DFT finished it. No distortion of lower symmetry was looked for, except any that an order of spins or orbitals brings, so the crystal may be unstable against one.", "The hull is built from a list of measured and predicted phases of these elements, in the same method. Most of those were relaxed by a learned potential and then loosely by DFT, which in a few left the potential's cell as it was.", "The formation energy is relative to bcc K, fcc Ca and Cl₂ molecules.", "The gap of a halide in r²SCAN+rVV10 is typically 25 to 35% too narrow, by our tests."], "values": {"formation_energy_eV_per_atom": -2.567, "energy_above_hull_meV_per_atom": 67, "cohesive_energy_eV_per_atom": 3.98, "band_gap_eV": 5.45, "gap_is_direct": false, "least_direct_gap_eV": 5.74, "density_g_per_cm3": 2.05, "volume_Å3_per_atom": 30.02, "magnetic_order": "none", "dimensions_of_bonding": 3, "is_polar": false, "nearest_neighbours_Å": {"Ca–Cl": 2.66, "K–Cl": 3.76}, "neighbours": {"K": "12 Cl at 3.76 Å [KCl₁₂ cuboctahedron]", "Ca": "6 Cl at 2.66 Å [CaCl₆ octahedron]", "Cl": "2 Ca at 2.66 Å (180° apart) and 4 K at 3.76 Å"}, "lowest_mixture_of_other_formulas": [{"formula": "KCa2Cl5", "space_group": "P2_1/c", "share_of_atoms": 0.533, "formation_energy_eV_per_atom": -2.702, "structure_is_by_analogy": true}, {"formula": "K2CaCl4", "space_group": "Pbam", "share_of_atoms": 0.467, "formation_energy_eV_per_atom": -2.534, "structure_is_from": "Alexandria"}], "energy_above_that_mixture_meV_per_atom": 57}, "measured": ["Measured on KCaCl3 (chlorocalcite, Pnma): density 2.155 g/cm³ (calculated from unit cell, X-ray).", "Measured on KCaCl3 (chlorocalcite (orthorhombic), Pnma): density 2.16 g/cm³.", "Measured on KCaCl3 (orthorhombic, Pnma): formation enthalpy -1244.3 kJ/mol (298 K).", "Measured on KCaCl3 (orthorhombic, Pnma): formation enthalpy -1244.3 kJ/mol, or -2.5793 eV/atom (298 K).", "Measured on KCaCl3 (orthorhombic, Pnma): formation enthalpy -2.5793 eV/atom (298 K)."], "structure": {"cell": {"a": 5.315}, "sites": [["K", "1a", 0, 0, 0], ["Ca", "1b", 0.5, 0.5, 0.5], ["Cl", "3c", 0, 0.5, 0.5]], "relaxed_in": "r²SCAN+rVV10", "before_relaxation": {"source": "a calculated one from the Materials Cloud three-dimensional crystals database, as copied in the data set Massive Atomic Diversity", "space_group": "Pm-3m", "cell": {"a": 5.304}, "sites": [["K", "1a", 0, 0, 0], ["Ca", "1b", 0.5, 0.5, 0.5], ["Cl", "3c", 0, 0.5, 0.5]]}}, "notes_on_the_results": {"notes": ["Through its 6 Cl, Ca shares corners with 6 Ca (Ca–Cl–Ca 180°). That count leaves out K.", "The crystal lies 67 meV per atom above another structure of this formula, one built by analogy with a form of KCaBr₃, in space group Cmcm. That structure has a formation energy of −2.634 eV per atom and 27.1 Å³ per atom, and is listed with 10 atoms in its primitive cell. On its own mesh of k-points, that structure's gap is 5.9 eV in r²SCAN+rVV10.", "No moments survive from a start with parallel spins.", "The band gap is indirect, from R to Γ. The least direct gap lies at Γ."]}, "run_times": {"relaxation_and_ground_state": ["r²SCAN+rVV10 single point (5 atoms, 54 k-points, spin-polarised): 5 s on 4 vCPUs (Intel Xeon 6975P-C).", "r²SCAN+rVV10 relaxation, 2 runs (5 atoms): 4 s (54 k-points, 4 steps) and 8 s (256 k-points, 2 steps) on 4 vCPUs.", "r²SCAN+rVV10 single point with band energies, 2 runs (5 atoms, 54 k-points): 5 s (bands at 10 k-points) and 6 s (bands at 36 k-points) on 4 vCPUs (Intel Xeon 6975P-C).", "Together these used 1.9 vCPU-minutes."]}}